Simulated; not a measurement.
{"formula": "Na2UO4", "space_group": "Pbca", "property": "spin–orbit splittings at the band edges", "method": {"name": "r²SCAN with spin–orbit coupling", "program": "dft", "known_error": "In our tests on 11 semiconductors with no atom heavier than tellurium, r²SCAN's split-off energies were typically 5% under the measured ones (in Carrier and Wei, arXiv:cond-mat/0403409), while its gaps are usually too narrow, and its spin splittings have had only one test against measurement (Sakano et al., arXiv:1205.3005)."}, "notes": ["The bands, and so the gap, were made self-consistent with spin–orbit coupling, with no atom moved.", "The crystal has an inversion, which with time reversal keeps every level twofold, so no band's spins are split.", "The remaining notes are on the crystal's structure and ground state.", "A real form can lie above another if it is made at high pressure or temperature. DFT can also misrank two forms, as r²SCAN puts rutile above anatase, and hcp Co above bcc.", "Where empty 5f levels set the gap, that in r²SCAN can be far narrower than a hybrid functional's, and we haven't tested it against measurement.", "With spin–orbit coupling a gap in r²SCAN is usually too narrow, so it needn't be nearer the real one than the gap without."], "caution": "The crystal's structure or ground state is in some doubt; see the notes after the results.", "values": {"r²SCAN_gap_without_the_coupling_eV": 2.34, "r²SCAN_gap_with_the_coupling_eV": 1.91, "valence_top_at": "Γ", "conduction_bottom_at": "Γ", "valence_spin_splitting_meV": 0, "valence_spin_splitting_coefficient_α_eV_Å": 0, "conduction_spin_splitting_meV": 0, "conduction_spin_splitting_coefficient_α_eV_Å": 0}, "structure": {"cell": {"a": 5.772, "b": 5.962, "c": 11.674}, "sites": [["Na", "8c", 0.0042, 0.0585, 0.3349], ["U", "4a", 0, 0, 0], ["O", "8c", 0.1141, 0.5401, 0.653], ["O", "8c", 0.2017, 0.7076, 0.9507]], "relaxed_in": "r²SCAN", "starting_structure": "a calculated one from the Materials Project"}, "ground_state": {"method": "r²SCAN", "program": "dft", "energy_above_hull_meV_per_atom": 18, "magnetic_order": "none"}, "notes_on_the_results": {"notes": ["Without the coupling, neither edge is a threefold level that lies clear of the other bands, so no split-off energy is given.", "The remaining notes are on the crystal's structure and ground state.", "The crystal lies 18 meV per atom above another structure of this formula, one from the Materials Project in space group Pbam."]}, "run_times": {"this_property": ["r²SCAN+SOC single point with band energies (28 atoms, 24 k-points, with a search for the band edges over many further k-points): 24 s on 16 vCPUs (AMD EPYC)."]}}